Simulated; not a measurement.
{"formula": "ZrSnS3", "space_group": "Pnma", "property": "the optical frequencies, with the atoms that move in each", "method": {"name": "lattice dynamics at Γ, starting from the crystal as relaxed in optB88-vdW", "program": "VASP 6.6.1", "run_in": "optB88-vdW", "as_run": ["VASP calculated the vibrations at Γ from displacements in optB88-vdW, for the relaxed crystal."], "in_general": "The harmonic frequencies at the zone centre of the primitive cell are calculated in the ground state's own method and magnetic order, for a metal or an insulator. They leave out the longitudinal shift, anharmonicity and the rest of the zone, so they can't show that a crystal is stable. Against 15 or more crystals' measurements, r²SCAN's and HSE06's highest frequency was typically 2 or 3% off, more if soft. Our DFT code gives the force constants, or VASP the forces on displaced atoms, from which our own scripts take them. The scripts impose the crystal's symmetry and the acoustic sum rule, and find the modes."}, "notes": ["VASP calculated the vibrations at Γ from displacements in optB88-vdW, for the relaxed crystal."], "values": {"lowest_optical_vibration_at_Γ_in_cm⁻¹": 30, "highest_vibration_at_Γ_without_the_longitudinal_shift_in_cm⁻¹": 325}, "structure": {"cell": {"a": 9.326, "b": 3.752, "c": 13.86}, "sites": [["Zr", "4c", 0.1633, 0.25, 0.0475], ["Sn", "4c", 0.0408, 0.25, 0.6711], ["S", "4c", 0.0097, 0.25, 0.8922], ["S", "4c", 0.1705, 0.25, 0.4898], ["S", "4c", 0.2716, 0.25, 0.2163]], "relaxed_in": "optB88-vdW", "starting_structure": "a measured one from the Crystallography Open Database"}, "notes_on_the_results": {"notes": ["Optical vibrations at Γ in cm⁻¹, each with the element that has the largest share of its kinetic energy: 30 (41% Sn), 32 (42% Sn), 39 (90% Sn), 42 (87% Sn), 49 (77% Sn), 50 (82% Sn), 52 (78% Sn), 57 (49% Sn), 61 (60% Sn), 64 (62% Zr), 66 (45% Sn), 67 (47% Sn), 73 (54% Zr), 74 (58% Zr), 75 (80% Zr), 77 (81% Zr), 83 (78% Sn), 111 (44% Sn), 113 (47% Sn), 152 (47% Zr), 154 (57% Zr), 159 (68% S), 160 (71% S), 173 (87% S), 178 (82% S), 185 (86% S), 185 (89% S), 187 (85% S), 196 (86% S), 210 (91% S), 210 (91% S), 212 (90% S), 213 (90% S), 226 (76% S), 229 (74% S), 231 (99% S), 232 (99% S), 241 (99% S), 241 (99% S), 241 (87% S), 249 (80% S), 253 (87% S), 255 (82% S), 258 (96% S), 274 (98% S), 276 (76% S), 281 (81% S), 282 (73% S), 293 (84% S), 295 (59% S), 300 (76% S), 307 (93% S), 313 (98% S), 314 (94% S), 318 (95% S), 323 (76% S), 325 (67% S). In a polar crystal these are the transverse frequencies.", "Each element's frequency in cm⁻¹, if one of its atoms moved in every primitive cell, all in step, with the other atoms held, as a root mean square over sites and directions: Zr 162, Sn 100 and S 233. That leaves out the forces between an atom and its own copies, the nearest 3.8 Å away, so an atom that moved alone could be far faster. The root mean square of all the frequencies at Γ, with the three acoustic ones as zero, is 199 cm⁻¹."]}, "run_times": {"this_calculation": ["VASP, optB88-vdW forces in one displaced cell for Γ phonons, 40 runs (20 atoms): from 4.7 min (48 k-points) to 25 min (198 k-points) on 16 vCPUs, summing to 8.4 h."]}}